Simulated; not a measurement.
{"formula": "Zr2Ni3Sn2", "space_group": "R3m", "property": "orbital make-up of the electronic states", "method": {"name": "r²SCAN, with Löwdin's projections of the states", "program": "our DFT code", "known_error": "In our tests on 61 crystals, our DFT code and VASP agreed within 0.05 eV on a centre and 1 point on a share nine times in ten, but another choice of orbitals often changes a share by 10 to 60% of itself, and typically moves a centre by 0.1 eV, or by 0.3 for an early metal's d and 0.7 for a metal's p."}, "notes": ["Our DFT code projects the states on free atoms' orbitals, made orthogonal by Löwdin's method, and our own script averages over energy, so counts and shares are approximate.", "A shell's centre is the mean energy of the middle 80% of its filled states, over all its element's atoms, and its marks are the means around their 10% and 90% points. Its count includes its share of the bonds, so a formally empty shell has one too.", "Energies are from the Fermi level, and states are counted down to −12 eV, or −17 for Zr 4d, Sn 5s and Sn 5p. A shell may have gaps between its marks, so its centre is a mean and needn't be a level. Weight in a distant band can pull a mark far out, and the centre too.", "Densities of states are of both spins, and are converged to about 5%, except beside narrow peaks and in dips. Those at the Fermi level are averaged over about 0.1 eV, so beside a steep edge they take in its tail.", "The rest of the states lies in shells that aren't named, such as most elements' outer s, or in no orbital, as between the atoms. Most metals' empty p shells aren't projected on, so their neighbours' counts and shares take in part of that weight.", "These states are calculated without spin–orbit coupling, which would split Sn 5p."], "values": {"filled_shells": {"Zr 4d": {"electrons_per_atom": 3.2, "centre_eV": -2.69, "lower_mark_eV": -5.9, "upper_mark_eV": -0.6}, "Ni 3d": {"electrons_per_atom": 8.9, "centre_eV": -2.13, "lower_mark_eV": -3.3, "upper_mark_eV": -0.9}, "Sn 5s": {"electrons_per_atom": 1.3, "centre_eV": -8.48, "lower_mark_eV": -9.6, "upper_mark_eV": -5.1}, "Sn 5p": {"electrons_per_atom": 3.2, "centre_eV": -3.46, "lower_mark_eV": -5.5, "upper_mark_eV": -1.0}}, "states_at_the_fermi_level_per_eV_per_atom": 0.42, "mean_states_per_eV_per_atom_in_ranges_from_the_fermi_level": {"−1.5 to 0 eV": 0.76, "−0.3 to 0 eV": 0.58, "0 to 0.3 eV": 0.29, "0 to 1.5 eV": 0.37}, "shares_at_the_fermi_level_percent": {"Ni 3d": 48, "Zr 4d": 36, "Sn 5p": 11, "Sn 5s": 1, "the rest": 5}, "states_at_the_fermi_level_per_eV_per_atom_of_its_element": {"Zr 4d": 0.52, "Ni 3d": 0.47, "Sn 5s": 0.008, "Sn 5p": 0.16}}, "structure": {"cell": {"a": 4.373, "c": 21.562}, "sites": [["Zr", "3a", 0, 0, 0], ["Zr", "3a", 0, 0, 0.4936], ["Ni", "3a", 0, 0, 0.1211], ["Ni", "3a", 0, 0, 0.6218], ["Ni", "3a", 0, 0, 0.8779], ["Sn", "3a", 0, 0, 0.248], ["Sn", "3a", 0, 0, 0.746]], "relaxed_in": "r²SCAN", "starting_structure": "a calculated one from the Open Quantum Materials Database"}, "ground_state": {"method": "r²SCAN", "program": "our DFT code", "energy_above_hull_meV_per_atom": 82, "magnetic_order": "none"}, "notes_on_the_results": {"notes": ["Within 1.5 eV of the Fermi level the density of states, per eV and atom and averaged over about 0.1 eV, is highest (1.60) at −1.40 eV. It stays above half of that from −2.88 to −1.18 eV, which reaches beyond those 1.5 eV. Within 1.5 eV of the Fermi level it is lowest (0.13) at −0.80 eV."]}, "run_times": {"this_property": ["Our DFT code, r²SCAN single point with density of states (7 atoms, 10×10×10 k-mesh, 18×18×18 k-mesh for the density of states): 50 s on 16 vCPUs (AMD EPYC)."]}}